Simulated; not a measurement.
{"material": "amorphous SiO₂/largely crystalline HfO₂ with an oxide layer of 50% Dy and 50% Nb", "family": "dipole layers between amorphous silica and largely crystalline hafnia", "design": {"dopant": "Dy", "codopant": "Nb", "share": 50}, "added_cations_1e14_per_cm2": {"Dy": 3.63, "Nb": 3.63}, "method": "Learned potentials made this structure. NEP89 quenched the two films, and PET-MAD relaxed them, and then, with every mass set to 25 u, melted the middle of the stack at 5000 K, held it at 3200 K for 4.5 ps, cooled it to 1400 K in 9 ps and then to 100 K, and relaxed it. r²SCAN in our DFT code at 500 eV (PAW, Γ point, dipole correction) then relaxed it for up to 12 steps, towards 0.12 eV/Å. Atoms tagged 0 stayed where the potentials put them, and those tagged 2 moved as one body. The undoped stacks' and crystalline oxides' values were calculated beforehand in our DFT code, with the same PAW files. A threshold shift is the vacuum step of a blank, which is the same stack with a layer of HfO₂, less this stack's. The learned potential is poor for open 4f shells, so it melted Y in place of Dy, and only the DFT relaxation tells the two apart. There Dy is trivalent, with its 4f electrons held in the core, so their levels are left out of the gap.", "check_against_measurements": "This method missed its check: for six elements, differences between mean shifts were 0.32 V off, where 0.25 was allowed and predicting no change gives 0.44. That supports a large change's direction, and not its size. The other quantities are unchecked. Measured with Dy alone, in other stacks: about −0.25 V from a 1 nm cap, of which an unknown share reached the interface (Van Elshocht et al., Journal of Vacuum Science and Technology B 27, 209, 2009). No measured shift was compared for Nb.", "limits": "There is no silicon channel, gate metal or fixed charge, and the layer was put at the interface by hand. The potentials have no explicit long-range electrostatics. PET-MAD's energies favour large dipoles more than r²SCAN's do, so it probably exaggerates differences between layers. The slab's free faces can set its gap. The melt's height is fixed by an assumed volume for each oxide, which the added thickness mostly repeats.", "note": "This is one small glass. Its step scatters from glass to glass by 0.6 to 1.2 V, depending on the layer, so only the mean of many is a prediction. A state's shares are as our DFT code divides it among the atoms, and another division would give other shares.", "caution": "Some of these results are doubtful; see the notes after them.", "zero_of_the_shifts": "The blank only adds HfO₂ to HfO₂, which should shift nothing, yet its vacuum step lies 0.26 ± 0.05 V from that of the stack with no layer, for an unknown cause. So the zero of these shifts is unsure by about that much, and those from the blank were mostly more negative than the measured ones.", "threshold_shift_of_all_cells_V": {"mean": -0.308, "standard_error": 0.074, "cells": 126, "mean_from_the_stack_with_no_layer": -0.041}, "r2SCAN": {"vacuum_step_hafnia_less_silica_eV": -1.331, "slab_gap_eV": 3.489, "highest_filled_state_shares": {"O": 0.94, "Si": 0.0, "Hf": 0.02, "Dy": 0.02, "Nb": 0.02}, "lowest_empty_state_shares": {"O": 0.33, "Si": 0.0, "Hf": 0.06, "Dy": 0.01, "Nb": 0.6}, "threshold_shift_V": 0.042, "largest_force_left_eV_per_angstrom": 0.28, "dopants": {"Dy": {"effective_coordination_number": 5.35, "oxygen_bond_angstrom": 2.283, "share_of_its_oxygens_on_Si": 0.18, "share_of_its_oxygens_on_Hf": 0.59}, "Nb": {"effective_coordination_number": 4.32, "oxygen_bond_angstrom": 1.903, "share_of_its_oxygens_on_Si": 0.12, "share_of_its_oxygens_on_Hf": 0.56}}, "Si_O_Si_bridges": 45, "oxygens_on_one_Si": 6, "O_O_bonds": 0}, "structure_from_the_learned_potentials": {"cell_angstrom": [10.5, 10.5, 29.0], "elements": "O O O Si O Si Si Si Si O O O Si O O Si O O Si O Si O O Si O Si O Si O Si O O O O O Si O O Si O Si O O O O O O Si O O O O O O O Si O Si Si Si Si O Si O O O O O Si O O O O Hf O Hf Hf O O O O O O O O O Hf Hf O O O Hf O Hf O O O O Hf O Hf O O O Hf O Hf Hf O O O O Hf Hf Hf O Hf Hf O Hf O O O Hf Hf Hf O O O Hf O Hf O O O O O O O O Hf O O O O O O Dy O O O O O Dy O Nb Nb Dy O O O Nb O O O Nb Dy O", "tags": "101001111001011111000011000010001111110101010010000100011110101101010100221221221222211121211122222122112111212212211112111122121221112121111222111111111111111111111111", "positions_angstrom": [[2.639, 5.222, 10.254], [8.64, 5.703, 7.347], [1.902, 9.694, 8.841], [5.654, 4.928, 6.538], [6.681, 10.021, 8.647], [6.179, 1.041, 8.944], [2.638, 1.638, 14.191], [2.725, 6.487, 11.334], [1.539, 4.792, 9.115], [6.353, 4.644, 7.984], [8.553, 8.902, 7.229], [1.954, 1.683, 12.673], [1.719, 0.686, 8.328], [8.389, 0.679, 11.84], [9.378, 6.03, 11.352], [9.405, 10.077, 11.212], [4.983, 0.812, 10.02], [0.43, 10.41, 11.572], [2.967, 1.622, 5.759], [2.766, 3.223, 5.448], [8.082, 9.222, 8.726], [2.188, 3.916, 7.817], [8.038, 7.792, 9.541], [1.787, 0.767, 11.324], [8.873, 7.211, 5.2], [7.969, 4.474, 8.194], [9.904, 9.843, 5.188], [2.728, 4.519, 6.402], [8.929, 3.219, 11.614], [0.227, 0.651, 5.729], [0.451, 7.987, 6.57], [4.494, 1.259, 5.266], [6.421, 2.467, 12.209], [9.163, 10.082, 9.599], [8.184, 4.614, 9.727], [2.776, 8.401, 9.13], [1.662, 1.465, 9.81], [6.902, 6.988, 11.704], [8.563, 2.838, 5.806], [3.071, 10.281, 11.382], [8.208, 5.837, 5.776], [7.282, 1.929, 9.772], [2.876, 1.287, 7.353], [8.83, 6.555, 14.408], [8.455, 3.114, 7.42], [5.592, 3.574, 5.672], [1.834, 6.348, 12.698], [9.53, 8.482, 6.016], [0.432, 0.506, 7.345], [6.58, 5.996, 5.729], [1.726, 0.815, 5.067], [2.093, 7.674, 10.404], [4.114, 5.325, 6.663], [0.811, 6.047, 8.356], [7.326, 1.817, 5.391], [8.344, 7.302, 11.072], [5.777, 7.589, 13.944], [4.496, 9.922, 10.714], [5.571, 7.686, 12.338], [1.43, 6.865, 7.104], [7.747, 2.095, 11.349], [1.761, 5.754, 5.953], [9.423, 4.504, 10.739], [0.309, 4.129, 9.983], [8.563, 4.352, 5.121], [4.221, 6.997, 11.75], [5.712, 1.647, 7.505], [4.282, 8.827, 9.521], [5.797, 2.002, 5.934], [9.117, 8.568, 11.804], [2.737, 7.598, 7.734], [9.898, 2.016, 5.425], [8.177, 3.041, 22.12], [9.65, 10.04, 23.504], [4.289, 8.636, 19.421], [9.652, 3.04, 23.504], [1.813, 8.29, 22.401], [9.574, 4.775, 20.085], [0.446, 4.788, 23.872], [2.926, 6.54, 22.116], [6.785, 10.217, 15.175], [5.647, 6.542, 21.923], [8.505, 1.292, 23.933], [3.254, 4.79, 23.931], [8.175, 6.543, 22.12], [4.271, 4.854, 20.066], [5.408, 3.075, 19.847], [2.614, 7.933, 17.382], [0.446, 8.291, 23.875], [6.873, 10.133, 18.312], [5.646, 10.04, 21.923], [5.517, 10.145, 19.836], [3.885, 6.459, 18.117], [0.126, 6.595, 19.819], [0.4, 3.04, 21.916], [5.694, 1.29, 23.88], [2.928, 3.04, 22.116], [8.506, 8.292, 23.933], [4.4, 3.039, 23.506], [1.441, 3.18, 18.103], [7.064, 1.292, 22.408], [3.253, 1.291, 23.93], [1.902, 7.305, 15.641], [9.332, 9.683, 17.807], [7.065, 4.791, 22.406], [9.5, 8.372, 19.978], [5.148, 6.817, 19.782], [7.979, 8.197, 18.586], [0.397, 10.039, 21.917], [6.859, 1.404, 20.257], [0.398, 6.541, 21.918], [8.507, 4.793, 23.932], [7.093, 6.486, 15.097], [7.062, 8.292, 22.41], [1.815, 4.789, 22.401], [1.541, 1.265, 20.148], [2.771, 4.856, 18.674], [0.411, 9.894, 19.699], [7.232, 4.917, 16.59], [4.397, 10.04, 23.507], [1.488, 8.244, 20.312], [4.165, 3.42, 17.925], [1.574, 4.713, 20.283], [8.04, 4.866, 18.664], [1.814, 1.291, 22.4], [9.651, 6.541, 23.504], [5.948, 2.591, 15.248], [5.695, 4.79, 23.877], [6.692, 2.983, 18.211], [4.398, 6.539, 23.507], [5.65, 3.04, 21.922], [8.102, 1.339, 18.412], [1.409, 6.4, 18.26], [6.643, 6.535, 18.562], [3.253, 8.29, 23.929], [6.729, 8.362, 20.298], [0.446, 1.291, 23.872], [4.672, 5.093, 15.679], [9.168, 6.517, 18.309], [9.271, 3.21, 18.142], [0.162, 3.021, 19.782], [2.925, 10.041, 22.117], [8.174, 10.041, 22.12], [5.694, 8.29, 23.882], [1.6, 1.59, 15.448], [4.561, 0.808, 16.936], [1.756, 9.75, 18.079], [0.093, 2.982, 16.187], [3.538, 2.974, 14.368], [5.491, 9.261, 11.818], [9.817, 9.299, 14.813], [0.84, 4.604, 15.121], [7.678, 8.092, 16.468], [2.766, 5.182, 14.423], [4.224, 4.618, 12.678], [5.466, 3.587, 13.444], [8.552, 9.835, 15.967], [0.244, 7.306, 14.159], [9.603, 1.166, 19.686], [8.755, 1.255, 16.411], [6.704, 4.844, 13.862], [5.636, 3.79, 16.56], [6.874, 4.572, 20.287], [4.323, 1.304, 19.707], [3.693, 0.353, 14.264], [4.926, 10.194, 15.57], [2.772, 1.304, 18.134], [4.242, 8.679, 16.338]]}, "structure_after_r2SCAN": {"cell_angstrom": [10.5, 10.5, 29.0], "elements": "O O O Si O Si Si Si Si O O O Si O O Si O O Si O Si O O Si O Si O Si O Si O O O O O Si O O Si O Si O O O O O O Si O O O O O O O Si O Si Si Si Si O Si O O O O O Si O O O O Hf O Hf Hf O O O O O O O O O Hf Hf O O O Hf O Hf O O O O Hf O Hf O O O Hf O Hf Hf O O O O Hf Hf Hf O Hf Hf O Hf O O O Hf Hf Hf O O O Hf O Hf O O O O O O O O Hf O O O O O O Dy O O O O O Dy O Nb Nb Dy O O O Nb O O O Nb Dy O", "tags": "101001111001011111000011000010001111110101010010000100011110101101010100221221221222211121211122222122112111212212211112111122121221112121111222111111111111111111111111", "positions_angstrom": [[2.704, 5.207, 10.129], [8.64, 5.703, 7.347], [1.891, 9.701, 8.856], [5.654, 4.928, 6.538], [6.681, 10.021, 8.647], [6.209, 1.046, 8.921], [2.693, 1.585, 14.02], [2.76, 6.423, 11.236], [1.539, 4.783, 9.085], [6.353, 4.644, 7.984], [8.553, 8.902, 7.229], [1.986, 1.807, 12.545], [1.719, 0.686, 8.328], [8.378, 0.674, 11.795], [9.376, 6.041, 11.368], [9.421, 10.09, 11.173], [5.026, 0.837, 10.013], [0.422, 10.497, 11.546], [2.967, 1.622, 5.759], [2.766, 3.223, 5.448], [8.082, 9.222, 8.726], [2.188, 3.916, 7.817], [8.053, 7.779, 9.51], [1.776, 0.827, 11.248], [8.873, 7.211, 5.2], [7.969, 4.474, 8.194], [9.904, 9.843, 5.188], [2.728, 4.519, 6.402], [8.96, 3.198, 11.581], [0.227, 0.651, 5.729], [0.451, 7.987, 6.57], [4.494, 1.259, 5.266], [6.373, 2.47, 11.881], [9.184, 10.082, 9.566], [8.198, 4.631, 9.726], [2.782, 8.411, 9.117], [1.637, 1.523, 9.754], [6.92, 7.096, 11.688], [8.563, 2.838, 5.806], [3.041, 10.329, 11.291], [8.208, 5.837, 5.776], [7.399, 1.902, 9.641], [2.876, 1.287, 7.353], [8.72, 6.144, 14.371], [8.455, 3.114, 7.42], [5.592, 3.574, 5.672], [1.829, 6.214, 12.545], [9.53, 8.482, 6.016], [0.432, 0.506, 7.345], [6.58, 5.996, 5.729], [1.726, 0.815, 5.067], [2.121, 7.66, 10.38], [4.114, 5.325, 6.663], [0.811, 6.047, 8.356], [7.326, 1.817, 5.391], [8.358, 7.33, 11.046], [5.613, 7.508, 13.896], [4.485, 9.957, 10.68], [5.532, 7.679, 12.292], [1.43, 6.865, 7.104], [7.788, 2.083, 11.228], [1.761, 5.754, 5.953], [9.433, 4.515, 10.739], [0.325, 4.156, 9.996], [8.563, 4.352, 5.121], [4.256, 6.912, 11.652], [5.712, 1.647, 7.505], [4.286, 8.866, 9.486], [5.797, 2.002, 5.934], [9.146, 8.585, 11.748], [2.737, 7.598, 7.734], [9.898, 2.016, 5.425], [7.986, 2.766, 21.551], [9.46, 9.765, 22.936], [4.101, 8.269, 18.881], [9.461, 2.765, 22.936], [1.622, 8.015, 21.833], [9.378, 4.507, 19.546], [0.255, 4.513, 23.304], [2.735, 6.265, 21.548], [6.79, 10.034, 14.628], [5.456, 6.267, 21.354], [8.314, 1.016, 23.364], [3.063, 4.515, 23.362], [7.984, 6.268, 21.552], [4.058, 4.557, 19.559], [5.193, 2.763, 19.289], [2.575, 7.76, 17.097], [0.255, 8.016, 23.307], [6.65, 9.862, 17.747], [5.455, 9.765, 21.355], [5.314, 9.836, 19.273], [3.789, 6.121, 17.542], [-0.049, 6.326, 19.273], [0.209, 2.764, 21.348], [5.503, 1.015, 23.311], [2.737, 2.765, 21.548], [8.315, 8.017, 23.365], [4.209, 2.764, 22.938], [1.25, 2.955, 17.568], [6.872, 1.016, 21.84], [3.062, 1.016, 23.361], [2.027, 7.079, 15.316], [9.147, 9.544, 17.423], [6.874, 4.516, 21.838], [9.338, 8.09, 19.465], [5.049, 6.441, 19.197], [7.835, 7.952, 18.079], [0.206, 9.764, 21.349], [6.658, 1.097, 19.712], [0.207, 6.266, 21.349], [8.316, 4.518, 23.364], [6.914, 6.154, 14.913], [6.87, 8.017, 21.841], [1.624, 4.514, 21.833], [1.372, 1.028, 19.564], [2.591, 4.592, 18.152], [0.231, 9.664, 19.154], [7.142, 4.422, 16.136], [4.206, 9.765, 22.939], [1.33, 7.995, 19.73], [3.959, 3.178, 17.413], [1.374, 4.444, 19.739], [7.874, 4.593, 18.102], [1.623, 1.016, 21.832], [9.46, 6.266, 22.936], [6.133, 2.339, 14.576], [5.504, 4.515, 23.308], [6.5, 2.608, 17.679], [4.207, 6.264, 22.938], [5.458, 2.764, 21.354], [7.981, 1.017, 17.908], [1.286, 6.172, 17.774], [6.495, 6.294, 17.877], [3.062, 8.015, 23.36], [6.544, 8.056, 19.728], [0.254, 1.016, 23.304], [4.954, 4.825, 15.113], [9.01, 6.25, 17.762], [9.099, 2.912, 17.632], [-0.014, 2.759, 19.249], [2.734, 9.766, 21.549], [7.983, 9.766, 21.552], [5.502, 8.015, 23.314], [1.612, 1.46, 15.236], [4.678, 1.011, 16.299], [1.584, 9.563, 17.575], [-0.08, 2.845, 15.702], [3.628, 2.872, 14.375], [5.405, 9.266, 11.829], [9.852, 8.952, 14.49], [0.839, 4.528, 14.773], [7.597, 7.928, 16.009], [2.852, 5.153, 14.229], [4.021, 4.458, 12.424], [5.465, 3.625, 13.089], [8.506, 9.6, 15.465], [0.169, 6.814, 14.033], [9.404, 0.929, 19.256], [8.751, 0.999, 15.904], [6.7, 4.914, 13.24], [5.486, 3.204, 16.022], [6.617, 4.371, 19.677], [4.145, 0.981, 19.07], [3.66, 0.251, 13.92], [4.964, 10.099, 15.147], [2.589, 1.083, 17.478], [4.114, 8.818, 16.145]]}, "notes_on_the_results": {"known_limit": "Where our DFT code holds a lanthanide's 4f shell in the core, it uses pslibrary's PAW files with an added f projector. That projector was set by agreement with VASP, so a repeat in VASP isn't wholly independent. "}, "run_times": ["melt and quench of 2 cells with the learned potential PET-MAD, 64 runs (168 atoms): 1,987 to 5,715 s each on 4 vCPUs (AMD EPYC, Intel Xeon).", "r²SCAN relaxation in our DFT code, 127 runs (168 atoms): 121 to 622 s each on 16 vCPUs (AMD EPYC, Intel Xeon).", "HSE06 single point in our DFT code, 4 runs (168 atoms): 424 to 1,151 s each on 16 vCPUs (AMD EPYC, Intel Xeon)."]}